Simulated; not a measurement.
{"formula": "ZnInCrS4", "space_group": "Imma", "property": "lattice thermal conductivity", "of": {"temperature_K": 300}, "method": {"name": "the phonons' Boltzmann equation with three-phonon, four-phonon and isotope scattering but none by spins, and wave-like tunnelling between branches, on forces from r²SCAN", "program": "The DFT code, phono3py 4.13 and FourPhonon 1.3, with our own scripts for the force constants", "known_error": "In our test of r²SCAN near 300 K on 44 crystals that are bonded in three dimensions, it lay typically 13% above single crystals' measured values and 50% above polycrystals', and one in ten was off by a factor of 2. None of those was a metal or a magnet, or held hydrogen."}, "notes": ["The crystal is taken as perfectly ordered, and any mixing of its elements on one kind of site, as in a solid solution, would usually lower the conductivity, and greatly if their masses differ widely.", "The conductivity is a mean over directions, for the perfect lattice as it is at 0 K, whether or not that survives to this temperature.", "The force constants were fitted to the forces in 50 randomly displaced supercells, with Born charges found by perturbation theory with PBEsol+U, on the crystal as relaxed in that, with a U of 2.8 eV on Cr.", "The forces are those of the antiferromagnetic state that was calculated, at 0 K. Heat that the spins carry is left out, and so is their scattering of phonons. That scattering would lower the lattice's part, above all where the spins are disordered. In our test at 300 K, MnF₂, MnO and MnTe, and NiO and Fe₂O₃ with a U, came out at 0.7 to 1.4 times their measured conductivities, but Cr₂O₃ at 3.4 times.", "The strongest bonds set the cubic forces' share, which says little of a loosely held atom.", "The carriers' medians are weighted by the heat that each mode carries, and that of the free path needn't be the product of the other two. These medians follow whichever modes still carry the heat, so more scattering can raise them.", "Branches are counted from the lowest at each wavevector.", "The phonons' mesh has 490 wavevectors, and a listed mode's share of the heat is that of all its equivalent wavevectors together. The modes nearest Γ also stand for the longer waves that the mesh misses, so their shares, and those of the lowest frequencies, depend on the mesh.", "Tunnelling between branches is in the conductivity, and is left out of the shares of the heat and of the medians.", "An element's sites are numbered in the order in which the structure lists them.", "The heat capacity and the diffusivity too are the vibrations' alone.", "Wavevectors q are in the reciprocal axes of the conventional cell.", "The remaining notes are on the crystal's structure and ground state.", "r²SCAN can choose the wrong magnetic order, or give one to a crystal that really has none."], "caution": "The crystal's structure or ground state is in some doubt; see the notes after the results.", "structure": {"cell": {"a": 7.253, "b": 7.317, "c": 10.391}, "sites": [["Zn", "4e", 0, 0.25, 0.6232], ["In", "4a", 0, 0, 0], ["Cr", "4c", 0.25, 0.25, 0.25], ["S", "8h", 0, 0.0231, 0.2511], ["S", "8i", 0.2478, 0.25, 0.0164]], "relaxed_in": "r²SCAN", "starting_structure": "a calculated one from the Alexandria database"}, "values": {"conductivity_W_per_m_K": 8.2, "conductivity_by_axis_W_per_m_K": {"a": 9.1, "b": 7.4, "c": 8.0}, "isotopically_pure_conductivity_W_per_m_K": 8.2, "conductivity_in_100_nm_grains_W_per_m_K": 3.6, "conductivity_by_axis_within_one_100_nm_grain_W_per_m_K": {"a": 4.2, "b": 3.4, "c": 3.1}, "frequency_below_which_heat_is_carried_in_100_nm_grains_cm-1": {"50%": 60, "90%": 197}, "percent_of_heat_by_the_lowest_three_branches_in_100_nm_grains": 61, "lattice_thermal_diffusivity_mm2_per_s": 4.3, "isochoric_heat_capacity_MJ_per_m3_K": 1.89, "heat_carriers": {"median_free_path_nm": 160, "median_speed_km_per_s": 2.8, "median_lifetime_ps": 44, "percent_of_heat_capacity_that_carries_half_the_heat": 0.34}, "frequency_below_which_heat_is_carried_cm-1": {"50%": 42, "90%": 115}, "percent_of_heat_by_frequency_cm-1": {"0 to 40": 47, "40 to 60": 28, "60 to 80": 10, "80 to 100": 4, "100 to 120": 2, "120 to 140": 2, "140 to 160": 1, "160 to 180": 1, "180 to 200": 1, "over 200": 4}, "percent_of_heat_by_branch": {"1": 26, "2": 36, "3": 19, "4": 2, "5": 4, "6": 1, "7 to 42": 12}, "modes_that_carry_the_most_heat": [{"branch": 2, "at": "q = (0, 0, 1/5)", "equivalent_wavevectors": 2, "frequency_cm-1": 21, "speed_km_per_s": 3.2, "lifetime_ps": 270, "percent_of_heat": 4.0}, {"branch": 2, "at": "q = (1/7, 0, 0)", "equivalent_wavevectors": 2, "frequency_cm-1": 22, "speed_km_per_s": 3.3, "lifetime_ps": 240, "percent_of_heat": 3.8}, {"branch": 3, "at": "q = (1/7, 0, 0)", "equivalent_wavevectors": 2, "frequency_cm-1": 37, "speed_km_per_s": 5.5, "lifetime_ps": 83, "percent_of_heat": 3.6}, {"branch": 2, "at": "q = (1/7, 1/7, 0)", "equivalent_wavevectors": 4, "frequency_cm-1": 31, "speed_km_per_s": 3.1, "lifetime_ps": 140, "percent_of_heat": 3.3}, {"branch": 3, "at": "q = (1/7, 0, 1/5)", "equivalent_wavevectors": 4, "frequency_cm-1": 53, "speed_km_per_s": 5.4, "lifetime_ps": 45, "percent_of_heat": 3.2}, {"branch": 3, "at": "q = (0, 0, 1/5)", "equivalent_wavevectors": 2, "frequency_cm-1": 34, "speed_km_per_s": 5.3, "lifetime_ps": 80, "percent_of_heat": 3.1}, {"branch": 2, "at": "q = (1/7, 1/7, 1/5)", "equivalent_wavevectors": 8, "frequency_cm-1": 37, "speed_km_per_s": 3.0, "lifetime_ps": 76, "percent_of_heat": 3.1}, {"branch": 1, "at": "q = (0, 0, 1/5)", "equivalent_wavevectors": 2, "frequency_cm-1": 21, "speed_km_per_s": 3.1, "lifetime_ps": 210, "percent_of_heat": 2.9}], "heat_capacity_weighted_anharmonic_linewidth_percent_of_frequency": 1.4, "cubic_forces_at_classical_thermal_displacements_percent_of_harmonic": 18, "four_phonon_percent_of_heat_carrying_phonons_scattering": 6, "tunnelling_percent_of_conductivity": 3}, "ground_state": {"method": "r²SCAN", "program": "dft", "energy_above_hull_meV_per_atom": 28, "magnetic_order": "antiferromagnetic"}, "notes_on_the_results": {"notes": ["The conductivity would be 7% higher without four-phonon scattering, and unchanged in the relaxation-time approximation.", "Our own correction for the longest sound waves, which phono3py's mesh samples poorly, gives 20% of the conductivity.", "The grains' walls are taken to scatter every phonon. The conductivity in grains includes 0.22 W/(m K) of tunnelling, which was calculated again with the walls' scattering added to the modes' widths. The values by axis within one grain include tunnelling.", "By the fitted force constants, the lowest optical mode at Γ is 68 cm⁻¹, moving the atoms mostly along c, with 77% of its kinetic energy on In and 14% on S (14% on S1); and the lowest mode of the waves that double the cell, at q = (1/2, 0, 1/2), is 51 cm⁻¹, moving the atoms mostly along b, with 72% of its kinetic energy on In and 21% on S (18% on S2). A mode can be low because its atoms are heavy, so these shares needn't show which atom is held most loosely.", "A separate calculation of its harmonic spectrum, by frozen waves, found no imaginary mode at its own wavevectors.", "The remaining notes are on the crystal's structure and ground state.", "Without a U, the gap in r²SCAN of a compound with moments on an open d shell can be several times too narrow."]}, "run_times": {"this_property": ["Drawing of randomly displaced supercells: 2 s on 4 vCPUs (AMD EPYC).", "r²SCAN single point, 54 runs (spin-polarised): from 27 s (84 atoms, 4 k-points) to 3.8 min (140 atoms, 12 k-points) on 16 vCPUs, summing to 58 min.", "PBEsol+U single point (28 atoms, 24 k-points, spin-polarised): 19 s on 4 vCPUs (AMD EPYC).", "PBEsol+U single point (28 atoms, 72 k-points, spin-polarised): 11 s on 16 vCPUs (AMD EPYC).", "PBEsol+U relaxation (28 atoms, 24 k-points, spin-polarised, 5 steps): 17 s on 16 vCPUs (AMD EPYC).", "PBEsol+U single point with band energies, 3 runs (28 atoms, 72 k-points, spin-polarised): from 28 s (bands at 24 k-points) to 40 s (bands at 44 k-points) on 16 vCPUs (AMD EPYC), summing to 1.7 min.", "PBEsol+U DFPT permittivity and Born charges with their ground state (28 atoms, 54 k-points, further k-points of its own for the field's response, spin-polarised): 2.1 min on 16 vCPUs (AMD EPYC).", "phono3py and FourPhonon, phonon Boltzmann transport with three-phonon scattering and randomly sampled four-phonon processes, after a fit of force constants to given forces (14 atoms, 490 three-phonon q-points): 3.3 min on 16 vCPUs (AMD EPYC).", "Together these used 17 vCPU-hours."]}}